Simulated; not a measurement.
{"formula": "Ag2Au4Ga", "space_group": "C2/m", "property": "Mössbauer parameters", "of": {"nucleus": "197Au"}, "method": {"name": "r²SCAN", "program": "dft", "known_error": "Those of linear gold(I) were 11 to 38% too small, and those of square-planar gold(III) up to 1.9 mm/s off, most of all where the measured one is near zero."}, "notes": ["Spin–orbit coupling is left out, which can move the gradients at and beside Au. In our tests it moved some heavy elements' by next to nothing, and Bi's in Bi₂Se₃ by over half.", "Where the asymmetry is near 1, the signs and Vzz's axis say little."], "caution": "Some of these results are doubtful; see the notes after them.", "structure": {"cell": {"a": 14.677, "b": 2.9, "c": 6.52, "beta": 115.54}, "sites": [["Ag", "4i", 0.2299, 0, 0.1908], ["Au", "4i", 0.0899, 0, 0.7287], ["Au", "4i", 0.3923, 0, 0.6381], ["Ga", "2a", 0, 0, 0]], "relaxed_in": "r²SCAN", "starting_structure": "a calculated one from the Alexandria database"}, "values": {"sites": {"Au1": {"isomer_shift_mm_per_s": null, "quadrupole_splitting_mm_per_s": 0.59, "Vzz_1e21_V_per_m2": 5.38, "asymmetry": 0.48, "Vzz_axis": "towards a neighbouring Ag"}, "Au2": {"isomer_shift_mm_per_s": null, "quadrupole_splitting_mm_per_s": 1.14, "Vzz_1e21_V_per_m2": 9.62, "asymmetry": 0.87, "Vzz_axis": "at 59° to its shortest bond (to Ga)"}}}, "ground_state": {"method": "r²SCAN", "program": "dft", "energy_above_hull_meV_per_atom": 72, "magnetic_order": "none"}, "notes_on_the_results": {"notes": ["The parameters are for atoms at rest. Velocities are for the γ ray of 77.3 keV. The splitting has the sign of eQVzz, for the ground level's tabulated quadrupole moment Q of +547 mb (Stone, IAEA, INDC(NDS)-0833, 2021). A site's number counts its element's sites in the structure's order.", "At Au1 the isomer shift comes out as +1.10 mm/s.", "At Au1, a coarser mesh of k-points changes the quadrupole splitting by 0.03 mm/s.", "At Au2 the isomer shift comes out as +0.93 mm/s.", "By Löwdin's projections in the DFT code, Au1's d orbitals hold 9.75 electrons, and dxy + dx²−y² − (dxz + dyz)/2 − dz² is −0.01, with z along the axis of Vzz; Au2's d orbitals hold 9.72 electrons, and dxy + dx²−y² − (dxz + dyz)/2 − dz² is −0.03, with z along the axis of Vzz. These counts move charge from anions to cations, so they compare only between sites with like neighbours, and to about 0.03 electron. A positive imbalance makes Vzz more positive, but uneven p orbitals, which aren't counted, often outweigh it.", "The isomer shift is against a source in Pt, from the density at the nucleus by a straight line that is fitted to the measured shifts of 12 sites. It misses those by nearly a fifth of their range, so the shift isn't given as a value."]}, "run_times": {"this_property": ["r²SCAN single point with electric field gradients (7 atoms, 3,136 k-points): 32 s on 16 vCPUs (Intel Xeon).", "r²SCAN single point with electric field gradients on a coarser k-mesh as a check (7 atoms, 1,536 k-points): 93 s on 4 vCPUs (Intel Xeon).", "r²SCAN single point (7 atoms, 784 k-points): 25 s on 16 vCPUs (Intel Xeon).", "Together these used 21 vCPU-minutes."]}}